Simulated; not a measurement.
{"formula": "AgInGa2Br8", "space_group": "P-3", "property": "Bader charges", "method": {"name": "r²SCAN+rVV10, with Bader's analysis of the density", "program": "our DFT code", "known_error": "In our tests on over 100 crystals, our DFT code's and VASP's mean charges of an element differed by 0.01 e in the median, and by about 0.3 e at most, in perchlorates, where our DFT code's match a calculation with all the electrons."}, "notes": ["A Bader charge is not an oxidation state: in a salt it's usually smaller, and in an alloy it also counts how the atoms share the space.", "Our own script averages the atoms' charges, and gives any maximum of the density on a bond between two like atoms of a non-metal or metalloid to those atoms.", "The remaining notes are on the crystal's structure and ground state.", "r²SCAN+rVV10 puts Cu's and Ag's filled d levels too high, so such a compound's gap is typically 1 to 2 eV too narrow, and can close."], "structure": {"cell": {"a": 6.631, "c": 9.585}, "sites": [["Ag", "1a", 0, 0, 0], ["In", "1b", 0, 0, 0.5], ["Ga", "2d", "1/3", "2/3", 0.2556], ["Br", "2d", "1/3", "2/3", 0.4987], ["Br", "6g", -0.0063, 0.3336, 0.1812]], "relaxed_in": "r²SCAN+rVV10", "starting_structure": "a calculated one from the Alexandria database"}, "values": {"mean_charges_e": {"Ag": 0.55, "In": 0.81, "Ga": 1.39, "Br": -0.52}, "mean_basin_volumes_Å3": {"Ag": 19.8, "In": 35.1, "Ga": 12.6, "Br": 35.6}}, "ground_state": {"method": "r²SCAN+rVV10", "program": "our DFT code", "energy_above_hull_meV_per_atom": 19, "magnetic_order": "none"}, "run_times": {"this_property": ["Our DFT code, r²SCAN+rVV10 single point with Bader charges (12 atoms, 150 k-points): 6 s on 16 vCPUs (AMD EPYC)."]}}